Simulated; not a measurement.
{"formula": "Fe5Ge2", "space_group": "C2/m", "property": "magnetic ground state among collinear orders", "method": {"name": "r²SCAN", "program": "dft", "known_error": "On metals of V to Ni other than oxides and halides in our tests, it told rightly whether a magnet has a net moment or is an antiferromagnet in 82 of 96, made strong magnets' net moments 14% too large on average, and gave moments to 13 of 22 that have no magnetic order. Its competing phases and elements may have used any of our builds. Put on one zero, their energies agreed within 0.13 meV per atom in nine of ten, but about one magnetic run in fifty ended in another state."}, "notes": ["The moments are spins alone, and a site's is that within a sphere whose radius is about 0.4 of its atom's shortest bond.", "A label such as Fe1 counts that element's sites, in the structure's order.", "Moments that are too large can reverse the polarisation's sign, as they do in iron.", "r²SCAN puts the magnetic metals Cr, Fe and Co too low in energy beside many of their compounds, so one that has been made can seem unstable, most of all where that element is among its competing phases.", "In our tests r²SCAN made most magnetic metals' net moments too large, a few by over half. A weak moment can be several times too large, and even a large one may not be real."], "caution": "Some of these results are doubtful; see the notes after them.", "values": {"magnetic_order": "ferromagnetic", "kind_of_order_is_decided_in_this_method": true, "net_moment_μB_per_formula_unit": 13.09, "magnetisation_T": 1.75, "site_moments_μB": {"Fe1": 2.71, "Fe2": 2.74, "Fe3": 2.74, "Ge": -0.07}, "spin_polarisation_at_fermi_level_percent": -39, "list_of_orders": [{"order": "parallel spins", "energy_meV_per_magnetic_atom": 0}, {"order": "spins opposed in none of the Fe1–Fe3 pairs at 2.48 Å, none of the Fe2–Fe3 pairs at 2.54 Å, none of the Fe2–Fe2 pairs at 2.57 Å and all of the Fe3–Fe3 pairs at 2.58 Å", "energy_meV_per_magnetic_atom": 94}, {"order": "spins opposed in half of the Fe1–Fe3 pairs at 2.48 Å, none of the Fe2–Fe3 pairs at 2.54 Å, none of the Fe2–Fe2 pairs at 2.57 Å and none of the Fe3–Fe3 pairs at 2.58 Å", "energy_meV_per_magnetic_atom": 110}, {"order": "spins opposed in all of the Fe1–Fe3 pairs at 2.48 Å, none of the Fe2–Fe3 pairs at 2.54 Å, none of the Fe2–Fe2 pairs at 2.57 Å and none of the Fe3–Fe3 pairs at 2.58 Å", "energy_meV_per_magnetic_atom": 184}]}, "structure": {"cell": {"a": 8.441, "b": 3.205, "c": 6.479, "beta": 93.85}, "sites": [["Fe", "2a", 0, 0, 0], ["Fe", "4i", 0.1408, 0, 0.428], ["Fe", "4i", 0.2955, 0, 0.86], ["Ge", "4i", 0.4175, 0, 0.2769]], "relaxed_in": "r²SCAN", "starting_structure": "a calculated one from the Alexandria database"}, "ground_state": {"method": "r²SCAN", "program": "dft", "energy_above_hull_meV_per_atom": 59}, "notes_on_the_results": {"notes": ["By their coarse meshes of k-points, the list's energies can be several meV off.", "The polarisation is averaged over about 0.1 eV, and is negative since it favours the minority spin.", "This is the lowest state found from 29 collinear starts. The list's distances and energies, per Fe, are from rougher runs with fewer k-points, on the structure relaxed from parallel spins. With the two compared states relaxed and with the full k-points, the best other state of this shape lies 73 meV per Fe higher. The list leaves out further states, from +149 up."]}}